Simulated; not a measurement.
{"material": "amorphous SiO₂/largely crystalline HfO₂ with an oxide layer of 75% Pm and 25% Ce", "family": "dipole layers between amorphous silica and largely crystalline hafnia", "design": {"dopant": "Ce", "codopant": "Pm", "share": 75}, "added_cations_1e14_per_cm2": {"Ce": 1.81, "Pm": 5.44}, "method": "Learned potentials made this structure. NEP89 quenched the two films, and PET-MAD relaxed them, and then, with every mass set to 25 u, melted the middle of the stack at 5000 K, held it at 3200 K for 4.5 ps, cooled it to 1400 K in 9 ps and then to 100 K, and relaxed it. r²SCAN in our DFT code at 500 eV (PAW, Γ point, dipole correction) then relaxed it for up to 12 steps, towards 0.12 eV/Å. Atoms tagged 0 stayed where the potentials put them, and those tagged 2 moved as one body. The undoped stacks' and crystalline oxides' values were calculated beforehand in our DFT code, with the same PAW files. A threshold shift is the vacuum step of a blank, which is the same stack with a layer of HfO₂, less this stack's. The learned potential is poor for open 4f shells, so it melted La in place of Pm, and only the DFT relaxation tells the two apart. There Pm is trivalent, with its 4f electrons held in the core, so their levels are left out of the gap.", "check_against_measurements": "This method missed its check: for six elements, differences between mean shifts were 0.32 V off, where 0.25 was allowed and predicting no change gives 0.44. That supports a large change's direction, and not its size. The other quantities are unchecked. No measured shift was compared for Ce. No measured shift was compared for Pm.", "limits": "There is no silicon channel, gate metal or fixed charge, and the layer was put at the interface by hand. The potentials have no explicit long-range electrostatics. PET-MAD's energies favour large dipoles more than r²SCAN's do, so it probably exaggerates differences between layers. The slab's free faces can set its gap. The melt's height is fixed by an assumed volume for each oxide, which the added thickness mostly repeats.", "note": "This is one small glass. Its step scatters from glass to glass by 0.6 to 1.2 V, depending on the layer, so only the mean of many is a prediction. A state's shares are as our DFT code divides it among the atoms, and another division would give other shares.", "caution": "Some of these results are doubtful; see the notes after them.", "zero_of_the_shifts": "The blank only adds HfO₂ to HfO₂, which should shift nothing, yet its vacuum step lies 0.26 ± 0.05 V from that of the stack with no layer, for an unknown cause. So the zero of these shifts is unsure by about that much, and those from the blank were mostly more negative than the measured ones.", "threshold_shift_of_all_cells_V": {"mean": -0.546, "standard_error": 0.064, "cells": 127, "mean_from_the_stack_with_no_layer": -0.279}, "r2SCAN": {"vacuum_step_hafnia_less_silica_eV": -0.636, "slab_gap_eV": 1.183, "highest_filled_state_shares": {"Si": 0.0, "O": 0.92, "Hf": 0.04, "Ce": 0.02, "Pm": 0.02}, "lowest_empty_state_shares": {"Si": 0.0, "O": 0.04, "Hf": 0.0, "Ce": 0.96, "Pm": 0.0}, "threshold_shift_V": -0.907, "largest_force_left_eV_per_angstrom": 0.047, "dopants": {"Ce": {"effective_coordination_number": 4.75, "oxygen_bond_angstrom": 2.218, "share_of_its_oxygens_on_Si": 0.2, "share_of_its_oxygens_on_Hf": 0.8}, "Pm": {"effective_coordination_number": 5.47, "oxygen_bond_angstrom": 2.383, "share_of_its_oxygens_on_Si": 0.36, "share_of_its_oxygens_on_Hf": 0.68}}, "Si_O_Si_bridges": 42, "oxygens_on_one_Si": 12, "O_O_bonds": 0}, "structure_from_the_learned_potentials": {"cell_angstrom": [10.5, 10.5, 29.0], "elements": "Si O Si Si Si O O O O Si O O Si O O O O O Si O O Si O O Si Si O Si O Si O O O O Si O O Si O Si O O O Si Si O Si Si Si O Si O O O Si O O O O O O O O Si O O O O O Si O O Hf O Hf O O O O O O Hf O O O Hf Hf O Hf O O Hf Hf Hf O O Hf O Hf O O Hf Hf Hf O Hf O O O Hf O O Hf Hf Hf O O O O O O Hf O O Hf O O O O O O O O O O Hf O O Hf Hf O O O O O O Ce Pm O Pm Pm O Ce O Pm O O O O O O O O Pm Pm", "tags": "000010011100010000011100110110011101101110000110110000111001101111001000221212122212212122222111211121122122221122122121122111222221111112111111111111111111111111111", "positions_angstrom": [[8.664, 9.329, 6.089], [10.185, 8.838, 6.028], [7.684, 6.596, 5.942], [7.259, 2.282, 8.368], [9.468, 9.452, 11.972], [2.057, 10.131, 6.01], [5.978, 1.662, 7.575], [0.534, 4.976, 9.803], [5.342, 5.317, 10.36], [2.818, 2.343, 8.986], [9.453, 3.037, 5.096], [3.985, 9.291, 7.486], [4.941, 5.082, 6.116], [10.392, 0.264, 9.132], [10.035, 4.465, 7.345], [1.264, 8.725, 8.074], [8.048, 9.364, 7.609], [1.68, 3.224, 8.142], [7.469, 8.053, 8.409], [3.741, 10.196, 12.294], [3.785, 7.329, 9.612], [3.348, 10.465, 10.756], [6.226, 5.941, 5.599], [8.746, 0.332, 5.479], [5.282, 4.392, 9.018], [4.594, 6.702, 10.882], [8.416, 2.32, 7.253], [9.54, 1.247, 10.139], [4.066, 3.362, 9.289], [5.539, 1.998, 6.029], [4.389, 0.881, 5.758], [9.458, 4.323, 12.026], [1.906, 5.78, 14.105], [8.009, 1.504, 9.599], [3.386, 0.126, 6.8], [6.868, 5.246, 16.172], [10.415, 2.582, 10.301], [2.026, 5.938, 5.963], [7.819, 9.18, 12.041], [7.365, 7.674, 11.51], [6.731, 3.697, 8.936], [6.88, 1.986, 5.106], [7.811, 8.13, 5.341], [4.512, 8.522, 8.787], [0.859, 4.606, 8.259], [9.993, 9.048, 13.436], [5.48, 5.372, 15.328], [1.22, 8.806, 6.453], [0.174, 3.998, 11.084], [7.934, 6.592, 12.497], [9.922, 4.499, 5.716], [8.8, 5.603, 5.32], [1.813, 5.718, 7.564], [5.887, 7.891, 8.268], [1.695, 4.198, 13.676], [1.538, 3.986, 12.036], [5.722, 7.726, 11.441], [4.932, 5.23, 7.719], [3.539, 5.602, 5.497], [2.037, 9.6, 10.374], [8.594, 3.14, 16.143], [0.9, 5.006, 5.199], [4.57, 9.816, 9.843], [0.705, 9.39, 9.507], [9.49, 0.547, 11.611], [7.848, 7.764, 9.937], [4.967, 3.49, 5.805], [1.839, 7.519, 5.71], [10.232, 8.719, 10.684], [8.409, 1.913, 5.682], [7.998, 6.759, 7.557], [3.024, 1.074, 8.043], [6.232, 5.194, 22.379], [7.344, 3.444, 22.088], [7.404, 8.131, 18.479], [10.065, 10.442, 21.891], [7.948, 8.218, 16.533], [7.674, 1.695, 23.902], [5.566, 2.214, 12.04], [4.865, 1.691, 23.854], [10.064, 3.437, 21.886], [3.568, 10.441, 23.477], [3.584, 4.928, 19.453], [2.096, 10.44, 22.085], [7.345, 10.446, 22.089], [2.014, 8.812, 17.838], [0.98, 1.691, 22.368], [0.941, 0.006, 18.171], [0.982, 8.691, 22.37], [2.423, 8.692, 23.9], [2.423, 1.694, 23.893], [8.82, 3.441, 23.475], [0.982, 5.19, 22.368], [5.222, 3.391, 19.614], [5.868, 4.65, 13.875], [7.491, 3.558, 18.816], [6.233, 8.695, 22.377], [3.736, 9.948, 17.526], [10.307, 6.969, 19.75], [8.824, 1.219, 19.107], [4.816, 10.444, 21.894], [4.635, 6.758, 19.767], [2.017, 3.547, 19.436], [8.819, 10.444, 23.477], [7.676, 5.192, 23.904], [3.933, 2.584, 16.049], [10.117, 1.692, 23.847], [4.866, 5.193, 23.853], [2.094, 6.941, 22.086], [6.229, 1.694, 22.378], [5.99, 5.223, 20.307], [0.628, 1.916, 20.23], [3.568, 6.94, 23.478], [3.566, 3.441, 23.477], [10.27, 10.436, 19.74], [10.063, 6.94, 21.887], [4.866, 8.691, 23.85], [6.071, 8.52, 20.211], [2.423, 5.191, 23.899], [4.213, 4.652, 16.039], [0.727, 8.656, 16.163], [8.822, 6.942, 23.478], [7.676, 8.698, 23.904], [4.786, 9.397, 14.775], [8.469, 4.818, 17.297], [10.135, 3.794, 18.373], [4.815, 6.942, 21.894], [10.118, 5.189, 23.843], [4.815, 3.442, 21.895], [2.095, 3.443, 22.082], [10.118, 8.687, 23.846], [9.109, 0.3, 15.845], [0.855, 8.709, 20.285], [9.029, 8.846, 19.4], [6.054, 1.627, 20.266], [4.954, 8.537, 16.553], [0.797, 5.178, 20.297], [7.344, 6.945, 22.094], [9.48, 8.952, 15.448], [9.163, 3.011, 19.847], [6.258, 9.796, 17.844], [5.093, 2.487, 17.76], [5.538, 1.705, 15.178], [5.139, 6.934, 15.044], [0.52, 3.64, 14.615], [3.415, 8.346, 19.456], [4.665, 10.433, 19.501], [0.412, 1.873, 16.385], [2.127, 3.456, 17.472], [7.202, 1.533, 17.049], [5.776, 0.292, 13.311], [3.104, 7.68, 16.441], [4.518, 3.812, 12.332], [3.116, 3.394, 13.957], [3.214, 7.854, 13.858], [5.616, 7.103, 18.017], [9.689, 5.757, 15.995], [2.443, 1.389, 15.75], [3.456, 2.225, 19.803], [8.605, 6.349, 18.802], [1.092, 7.002, 18.269], [3.705, 6.242, 12.114], [2.87, 1.549, 10.448], [8.554, 4.859, 13.998], [1.527, 5.612, 16.458]]}, "structure_after_r2SCAN": {"cell_angstrom": [10.5, 10.5, 29.0], "elements": "Si O Si Si Si O O O O Si O O Si O O O O O Si O O Si O O Si Si O Si O Si O O O O Si O O Si O Si O O O Si Si O Si Si Si O Si O O O Si O O O O O O O O Si O O O O O Si O O Hf O Hf O O O O O O Hf O O O Hf Hf O Hf O O Hf Hf Hf O O Hf O Hf O O Hf Hf Hf O Hf O O O Hf O O Hf Hf Hf O O O O O O Hf O O Hf O O O O O O O O O O Hf O O Hf Hf O O O O O O Ce Pm O Pm Pm O Ce O Pm O O O O O O O O Pm Pm", "tags": "000010011100010000011100110110011101101110000110110000111001101111001000221212122212212122222111211121122122221122122121122111222221111112111111111111111111111111111", "positions_angstrom": [[8.664, 9.329, 6.089], [10.185, 8.838, 6.028], [7.684, 6.596, 5.942], [7.259, 2.282, 8.368], [9.4, 9.504, 11.834], [2.057, 10.131, 6.01], [5.978, 1.662, 7.575], [0.464, 5.061, 9.744], [5.364, 5.314, 10.326], [2.812, 2.347, 8.976], [9.453, 3.037, 5.096], [3.985, 9.291, 7.486], [4.941, 5.082, 6.116], [10.392, 0.308, 9.03], [10.035, 4.465, 7.345], [1.264, 8.725, 8.074], [8.048, 9.364, 7.609], [1.68, 3.224, 8.142], [7.469, 8.053, 8.409], [3.644, 10.187, 12.247], [3.769, 7.316, 9.57], [3.286, 10.472, 10.719], [6.226, 5.941, 5.599], [8.746, 0.332, 5.479], [5.298, 4.384, 9.001], [4.566, 6.667, 10.836], [8.416, 2.32, 7.253], [9.518, 1.269, 10.035], [4.079, 3.351, 9.278], [5.539, 1.998, 6.029], [4.389, 0.881, 5.758], [9.277, 4.34, 11.842], [1.773, 5.79, 13.865], [7.956, 1.444, 9.569], [3.386, 0.126, 6.8], [6.751, 5.303, 15.831], [10.309, 2.652, 10.115], [2.026, 5.938, 5.963], [7.728, 9.281, 11.93], [7.298, 7.721, 11.501], [6.751, 3.708, 8.914], [6.88, 1.986, 5.106], [7.811, 8.13, 5.341], [4.512, 8.522, 8.787], [0.859, 4.606, 8.259], [9.946, 9.056, 13.253], [5.341, 5.315, 15.03], [1.22, 8.806, 6.453], [0.028, 4.04, 10.953], [7.879, 6.721, 12.557], [9.922, 4.499, 5.716], [8.8, 5.603, 5.32], [1.813, 5.718, 7.564], [5.887, 7.891, 8.268], [1.574, 4.211, 13.461], [1.402, 3.957, 11.852], [5.656, 7.729, 11.408], [4.932, 5.23, 7.719], [3.539, 5.602, 5.497], [1.97, 9.622, 10.348], [8.371, 3.137, 15.723], [0.9, 5.006, 5.199], [4.528, 9.822, 9.833], [0.662, 9.422, 9.447], [9.507, 0.597, 11.515], [7.809, 7.734, 9.939], [4.967, 3.49, 5.805], [1.839, 7.519, 5.71], [10.131, 8.752, 10.547], [8.409, 1.913, 5.682], [7.998, 6.759, 7.557], [3.024, 1.074, 8.043], [5.994, 5.177, 21.931], [7.105, 3.427, 21.64], [7.182, 8.099, 18.121], [9.826, 10.424, 21.443], [7.615, 8.207, 16.151], [7.436, 1.678, 23.454], [5.489, 2.097, 11.757], [4.627, 1.674, 23.406], [9.826, 3.42, 21.438], [3.329, 10.424, 23.029], [3.331, 4.911, 19.032], [1.857, 10.423, 21.637], [7.107, 10.429, 21.641], [1.787, 8.82, 17.446], [0.742, 1.674, 21.92], [0.744, 0.062, 17.741], [0.744, 8.674, 21.922], [2.185, 8.675, 23.452], [2.184, 1.677, 23.445], [8.581, 3.424, 23.027], [0.743, 5.173, 21.92], [4.967, 3.373, 19.194], [5.806, 4.584, 13.592], [7.269, 3.505, 18.379], [5.994, 8.678, 21.929], [3.52, 9.955, 17.118], [10.112, 6.964, 19.316], [8.574, 1.177, 18.66], [4.578, 10.427, 21.446], [4.382, 6.718, 19.345], [1.758, 3.535, 19.014], [8.581, 10.426, 23.029], [7.438, 5.175, 23.456], [3.709, 2.48, 15.713], [9.879, 1.675, 23.399], [4.628, 5.176, 23.405], [1.856, 6.924, 21.638], [5.991, 1.677, 21.93], [5.762, 5.203, 19.852], [0.378, 1.886, 19.802], [3.33, 6.923, 23.03], [3.327, 3.424, 23.029], [10.056, 10.424, 19.288], [9.824, 6.923, 21.439], [4.627, 8.674, 23.402], [5.86, 8.502, 19.783], [2.184, 5.174, 23.451], [4.143, 4.532, 15.769], [0.382, 8.592, 15.947], [8.583, 6.925, 23.03], [7.437, 8.681, 23.456], [4.76, 9.287, 14.448], [8.296, 4.784, 16.965], [9.921, 3.693, 17.977], [4.576, 6.925, 21.446], [9.879, 5.172, 23.395], [4.576, 3.424, 21.447], [1.856, 3.426, 21.634], [9.879, 8.67, 23.398], [8.86, 0.32, 15.581], [0.662, 8.716, 19.818], [8.847, 8.817, 18.938], [5.836, 1.63, 19.84], [4.772, 8.508, 16.224], [0.551, 5.147, 19.858], [7.106, 6.928, 21.646], [9.204, 8.96, 15.174], [8.913, 2.944, 19.457], [6.049, 9.818, 17.475], [4.889, 2.315, 17.407], [5.357, 1.656, 14.814], [4.903, 6.838, 14.726], [0.392, 3.665, 14.397], [3.228, 8.344, 19.017], [4.468, 10.456, 19.052], [0.173, 1.923, 16.04], [1.888, 3.475, 17.046], [7.017, 1.554, 16.708], [5.696, 0.228, 13.097], [2.848, 7.716, 15.997], [4.449, 3.672, 12.149], [2.983, 3.386, 13.729], [3.116, 7.793, 13.616], [5.399, 7.058, 17.626], [9.547, 5.719, 15.694], [2.179, 1.354, 15.379], [3.202, 2.21, 19.367], [8.395, 6.325, 18.421], [0.956, 6.947, 17.898], [3.628, 6.169, 12.002], [2.826, 1.568, 10.434], [8.418, 4.837, 13.819], [1.327, 5.615, 16.115]]}, "notes_on_the_results": {"known_limit": "Where our DFT code holds a lanthanide's 4f shell in the core, it uses pslibrary's PAW files with an added f projector. That projector was set by agreement with VASP, so a repeat in VASP isn't wholly independent. "}, "run_times": ["melt and quench of 2 cells with the learned potential PET-MAD, 64 runs (165 atoms): 2,588 to 6,067 s each on 4 vCPUs (AMD EPYC, Intel Xeon).", "r²SCAN relaxation in our DFT code, 128 runs (165 atoms): 529 to 2,604 s each on 16 vCPUs (AMD EPYC, Intel Xeon).", "HSE06 single point in our DFT code, 4 runs (165 atoms): 817 to 1,322 s each on 16 vCPUs (AMD EPYC, Intel Xeon)."]}